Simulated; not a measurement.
{"material": "amorphous Si₀.₈Ga₀.₂O₁.₉ on InAs", "family": "amorphous insulators on silicon, germanium and other cubic channels", "design": {"channel": "InAs", "host": "Si", "guest": "Ga", "share": 0.2, "nitrogen": 0}, "what": "one cell of amorphous Si₀.₈Ga₀.₂O₁.₉", "formula": "Ga8O76Si32", "method": "Quenched from the melt with the learned potential PET-MAD, which also gave the vibrations, and relaxed with its cell in r²SCAN (our DFT code). The gap with vibrations is from one snapshot, so its difference from the gap at rest is noisy. A gap is at Γ. It passes over one filled level for every 20 anions, and up to as many empty ones that are spread over fewer than ten atoms. The optical permittivity is from r²SCAN in VASP.", "check_against_measurements": {"summary": "This method failed its check, against internal photoemission from one group on 12 channels and photoemission from seven groups on silicon. Between channels, a change in the insulator's conduction edge over the channel's valence edge was 0.68 eV off (root mean square), where 0.5 was allowed and predicting no change gives 0.70. A change of insulator was 0.69 eV off for electrons, against 0.64, and 0.87 for holes, against 0.92. Without silica, both were about twice as far off as predicting no change. Against internal photoemission, the conduction edges of insulators other than silica lay 0.5 eV too low on silicon, on average, and 0.5 eV too high on germanium. Barriers for holes were 0.7 eV too high on average, and Al₂O₃'s and HfO₂'s on silicon 0.9 to 2.3 eV too high. Nine of the alloy channels weren't compared, SiGe among them. The channel's gap, which the barrier for electrons subtracts, is unchecked, as are the density, the permittivity and the bonds.", "properties": {}}, "caveats": ["By our own rule, a cell is partly crystallised if its cations' strongest Bragg peak is over half a perfect crystal's. Glassy ones have 0.15 to 0.4 of it, and some lie between.", "The hybrid's gaps of these glasses can miss those of real films by about 2 eV either way. Silica's is 9.9 eV against a measured 8.9 (Afanas'ev and Stesmans, 2000)."], "quench_ps": 13.8, "partly_crystallised": false, "density_g_cm3": 2.592, "optical_permittivity_zz": 2.27, "gap_ev": {"r2scan": 5.325, "hse06": 6.563, "dielectric_dependent_pbe0": 9.406, "dielectric_dependent_pbe0_with_vibrations": 8.035}, "cations": {"Ga": {"anions_around": 4.25, "median_bond_angstrom": 1.82}, "Si": {"anions_around": 4.0, "median_bond_angstrom": 1.623}}, "largest_force_left_ev_angstrom": 0.031, "structure_from_learned_potential": {"lattice_angstrom": [[12.035, 0.0, 0.0], [0.0, 12.035, 0.0], [0.0, 0.0, 12.035]], "sites_fractional": [["Ga", 0.506, 0.3366, 0.2344], ["O", 0.3752, 0.0552, 0.1735], ["O", 0.8613, 0.5855, 0.4707], ["O", 0.763, 0.4554, 0.679], ["O", 0.6914, 0.6468, 0.5864], ["O", 0.5333, 0.8805, 0.9032], ["Si", 0.7901, 0.6952, 0.5111], ["Ga", 0.2236, 0.5854, 0.928], ["O", 0.256, 0.6709, 0.4391], ["Si", 0.7455, 0.0944, 0.4947], ["O", 0.2019, 0.7928, 0.763], ["O", 0.4395, 0.2605, 0.543], ["Si", 0.2279, 0.4428, 0.7274], ["Si", 0.3184, 0.1785, 0.2072], ["O", 0.4269, 0.0704, 0.9333], ["O", 0.7139, 0.5313, 0.9408], ["O", 0.801, 0.37, 0.0554], ["Si", 0.0115, 0.9025, 0.0376], ["O", 0.8281, 0.0592, 0.5958], ["O", 0.5885, 0.6558, 0.2423], ["Si", 0.1238, 0.7702, 0.2114], ["Ga", 0.8915, 0.4711, 0.7491], ["O", 0.9914, 0.0654, 0.2671], ["O", 0.08, 0.7532, 0.3346], ["Ga", 0.3665, 0.9916, 0.0417], ["Si", 0.2792, 0.6887, 0.7163], ["O", 0.9411, 0.0131, 0.0515], ["O", 0.7356, 0.7686, 0.4125], ["O", 0.9785, 0.5519, 0.6587], ["O", 0.2171, 0.4512, 0.8607], ["O", 0.2229, 0.9817, 0.3651], ["O", 0.7485, 0.2267, 0.7629], ["O", 0.8763, 0.187, 0.9348], ["O", 0.3205, 0.2027, 0.3444], ["Si", 0.412, 0.2728, 0.6791], ["Si", 0.6577, 0.5296, 0.6466], ["O", 0.0871, 0.8912, 0.1555], ["O", 0.0731, 0.566, 0.4577], ["O", 0.9416, 0.3095, 0.7329], ["Si", 0.4256, 0.1865, 0.4255], ["Si", 0.997, 0.661, 0.0331], ["O", 0.9145, 0.4546, 0.8914], ["Si", 0.8979, 0.0123, 0.3421], ["O", 0.3324, 0.1677, 0.7024], ["O", 0.4707, 0.6492, 0.4324], ["O", 0.9704, 0.3845, 0.5248], ["Si", 0.3212, 0.9693, 0.4546], ["Ga", 0.1348, 0.0444, 0.2622], ["O", 0.0146, 0.9502, 0.635], ["O", 0.1899, 0.1553, 0.1772], ["Ga", 0.4259, 0.7489, 0.9347], ["Si", 0.7002, 0.8888, 0.3615], ["Si", 0.313, 0.0347, 0.6978], ["Si", 0.4993, 0.9996, 0.8442], ["O", 0.944, 0.1003, 0.7664], ["Si", 0.6411, 0.6246, 0.8762], ["O", 0.5923, 0.8689, 0.2833], ["O", 0.5322, 0.2461, 0.3657], ["Si", 0.2036, 0.8905, 0.8566], ["Si", 0.8288, 0.4828, 0.9893], ["Si", 0.9549, 0.0697, 0.6376], ["O", 0.0784, 0.6669, 0.1418], ["Si", 0.3711, 0.7224, 0.4843], ["O", 0.2216, 0.0065, 0.7926], ["O", 0.7586, 0.1507, 0.0966], ["O", 0.3133, 0.6519, 0.0358], ["O", 0.5208, 0.4583, 0.325], ["O", 0.5284, 0.2713, 0.7462], ["O", 0.4536, 0.7863, 0.1274], ["O", 0.9573, 0.9306, 0.4339], ["O", 0.5838, 0.4516, 0.5632], ["O", 0.8744, 0.7808, 0.575], ["O", 0.3857, 0.2826, 0.1592], ["O", 0.0821, 0.6363, 0.9326], ["O", 0.3803, 0.8496, 0.4444], ["O", 0.6007, 0.0783, 0.809], ["Si", 0.0246, 0.3054, 0.6204], ["O", 0.536, 0.6521, 0.9546], ["O", 0.6733, 0.8035, 0.0918], ["Si", 0.627, 0.2107, 0.8191], ["Si", 0.9671, 0.5223, 0.5283], ["O", 0.3483, 0.3882, 0.6964], ["O", 0.6752, 0.2008, 0.5307], ["O", 0.4266, 0.9704, 0.7334], ["O", 0.8318, 0.1182, 0.3942], ["O", 0.9438, 0.7874, 0.024], ["O", 0.3092, 0.8706, 0.951], ["O", 0.6367, 0.2571, 0.9444], ["O", 0.6756, 0.9827, 0.4572], ["O", 0.0254, 0.1752, 0.5829], ["O", 0.8033, 0.934, 0.2849], ["O", 0.8968, 0.5768, 0.0605], ["O", 0.3396, 0.6592, 0.8338], ["O", 0.097, 0.908, 0.9339], ["Si", 0.9811, 0.8568, 0.5441], ["Si", 0.7061, 0.2731, 0.0626], ["O", 0.257, 0.7778, 0.2096], ["O", 0.3825, 0.6004, 0.238], ["O", 0.4267, 0.0561, 0.4503], ["O", 0.6264, 0.3137, 0.1575], ["Si", 0.8747, 0.2082, 0.8037], ["O", 0.7157, 0.7358, 0.8571], ["Si", 0.5839, 0.7777, 0.1834], ["Si", 0.4954, 0.5877, 0.3135], ["Si", 0.1244, 0.6882, 0.4439], ["Ga", 0.5947, 0.321, 0.496], ["O", 0.3643, 0.7244, 0.6197], ["O", 0.1399, 0.3599, 0.6641], ["O", 0.7588, 0.9853, 0.9448], ["O", 0.5954, 0.5704, 0.7595], ["Ga", 0.6905, 0.8512, 0.95], ["O", 0.2201, 0.5722, 0.6803], ["O", 0.0879, 0.7741, 0.5406], ["Si", 0.3496, 0.6986, 0.1557], ["Si", 0.8306, 0.0788, 0.0074], ["O", 0.2708, 0.9906, 0.579]]}, "structure_after_r2scan": {"lattice_angstrom": [[12.28, -0.028, -0.453], [-0.028, 11.412, 0.024], [-0.453, 0.024, 12.235]], "sites_fractional": [["Ga", 0.5119, 0.3206, 0.2316], ["O", 0.3685, 0.0569, 0.171], ["O", 0.8359, 0.5756, 0.4719], ["O", 0.7562, 0.4662, 0.6882], ["O", 0.6905, 0.6658, 0.5925], ["O", 0.5314, 0.8805, 0.9199], ["Si", 0.7824, 0.6993, 0.5112], ["Ga", 0.2285, 0.5724, 0.9237], ["O", 0.2461, 0.6403, 0.4491], ["Si", 0.7555, 0.1208, 0.4855], ["O", 0.2015, 0.8003, 0.7612], ["O", 0.4464, 0.2706, 0.5323], ["Si", 0.2303, 0.4374, 0.7224], ["Si", 0.3117, 0.1838, 0.205], ["O", 0.4343, 0.0831, 0.9351], ["O", 0.7127, 0.5211, 0.9334], ["O", 0.8013, 0.3735, 0.0691], ["Si", 0.028, 0.9085, 0.029], ["O", 0.8248, 0.0658, 0.5925], ["O", 0.5875, 0.6563, 0.2665], ["Si", 0.1382, 0.7654, 0.2099], ["Ga", 0.89, 0.4749, 0.7503], ["O", 0.9886, 0.0689, 0.265], ["O", 0.0929, 0.7514, 0.3276], ["Ga", 0.3703, 0.0041, 0.037], ["Si", 0.2759, 0.6917, 0.7188], ["O", 0.9564, 0.0203, 0.0483], ["O", 0.7271, 0.7825, 0.4161], ["O", 0.9708, 0.5528, 0.6565], ["O", 0.2319, 0.4344, 0.8541], ["O", 0.2136, 0.9856, 0.3634], ["O", 0.7454, 0.2278, 0.7643], ["O", 0.8758, 0.1939, 0.9369], ["O", 0.3187, 0.2071, 0.3394], ["Si", 0.4204, 0.2824, 0.6648], ["Si", 0.6526, 0.5428, 0.6493], ["O", 0.1036, 0.8943, 0.151], ["O", 0.045, 0.5672, 0.4533], ["O", 0.9393, 0.3084, 0.7313], ["Si", 0.4239, 0.1838, 0.4229], ["Si", 0.0098, 0.6539, 0.0242], ["O", 0.9022, 0.4339, 0.8905], ["Si", 0.9029, 0.0234, 0.3454], ["O", 0.3449, 0.1698, 0.6854], ["O", 0.459, 0.6365, 0.4403], ["O", 0.9577, 0.3764, 0.5261], ["Si", 0.3076, 0.9645, 0.4582], ["Ga", 0.128, 0.0467, 0.252], ["O", 0.0098, 0.9398, 0.648], ["O", 0.1845, 0.161, 0.1699], ["Ga", 0.4292, 0.7434, 0.9432], ["Si", 0.6987, 0.9076, 0.3575], ["Si", 0.3116, 0.0342, 0.6954], ["Si", 0.4969, 0.0009, 0.8513], ["O", 0.9333, 0.0917, 0.775], ["Si", 0.6353, 0.6213, 0.8762], ["O", 0.5917, 0.885, 0.2741], ["O", 0.5293, 0.2255, 0.3598], ["Si", 0.2073, 0.9015, 0.8547], ["Si", 0.8288, 0.4768, 0.986], ["Si", 0.9476, 0.0629, 0.6488], ["O", 0.0906, 0.6595, 0.136], ["Si", 0.3591, 0.7055, 0.4912], ["O", 0.2243, 0.0227, 0.7891], ["O", 0.7707, 0.1484, 0.1002], ["O", 0.3167, 0.638, 0.0362], ["O", 0.5386, 0.4436, 0.3399], ["O", 0.5329, 0.2825, 0.742], ["O", 0.4567, 0.7738, 0.1271], ["O", 0.9639, 0.9384, 0.4388], ["O", 0.5768, 0.466, 0.5633], ["O", 0.8844, 0.7738, 0.567], ["O", 0.3803, 0.2918, 0.1593], ["O", 0.0878, 0.6184, 0.9296], ["O", 0.3593, 0.8367, 0.4443], ["O", 0.5963, 0.0765, 0.8105], ["Si", 0.0184, 0.3012, 0.625], ["O", 0.536, 0.6381, 0.9538], ["O", 0.6721, 0.7884, 0.1035], ["Si", 0.6292, 0.2151, 0.818], ["Si", 0.9497, 0.5202, 0.5277], ["O", 0.3472, 0.3966, 0.6798], ["O", 0.6975, 0.2409, 0.5122], ["O", 0.4177, 0.9606, 0.7451], ["O", 0.847, 0.137, 0.3974], ["O", 0.9627, 0.7878, 0.0084], ["O", 0.3124, 0.876, 0.9511], ["O", 0.6432, 0.2587, 0.9437], ["O", 0.6748, 0.0129, 0.4411], ["O", 0.0237, 0.1641, 0.5966], ["O", 0.8027, 0.9448, 0.2893], ["O", 0.9051, 0.5764, 0.0484], ["O", 0.3374, 0.6587, 0.8375], ["O", 0.1084, 0.9226, 0.931], ["Si", 0.9877, 0.8547, 0.5442], ["Si", 0.7082, 0.2719, 0.0665], ["O", 0.2692, 0.7647, 0.213], ["O", 0.3928, 0.5785, 0.2378], ["O", 0.4147, 0.051, 0.4615], ["O", 0.6248, 0.3039, 0.1544], ["Si", 0.8717, 0.2102, 0.8067], ["O", 0.7092, 0.7383, 0.8677], ["Si", 0.5844, 0.7748, 0.1904], ["Si", 0.4981, 0.58, 0.3279], ["Si", 0.1202, 0.6805, 0.4417], ["Ga", 0.5918, 0.345, 0.4738], ["O", 0.3585, 0.7174, 0.6245], ["O", 0.1369, 0.3533, 0.6634], ["O", 0.7648, 0.981, 0.9534], ["O", 0.5874, 0.5799, 0.7545], ["Ga", 0.6882, 0.8483, 0.9673], ["O", 0.2079, 0.5741, 0.6837], ["O", 0.096, 0.7757, 0.5345], ["Si", 0.3551, 0.6834, 0.1563], ["Si", 0.8395, 0.0815, 0.0108], ["O", 0.2633, 0.981, 0.5801]]}, "run_times": ["r²SCAN and HSE06 on the channel's crystal in our DFT code (8 atoms): 52 s on 16 vCPUs (AMD EPYC).", "melt, quench and vibrations of the glass with PET-MAD, 6 runs (116 atoms): 928 to 2,333 s each on 4 vCPUs (AMD EPYC, Intel Xeon).", "r²SCAN relaxation of the glass in our DFT code, 6 runs (116 atoms): 116 to 770 s each on 16 vCPUs (AMD EPYC, Intel Xeon).", "levels of the glass in our DFT code, once with HSE06 and twice with dielectric-dependent PBE0, 6 runs (116 atoms): 387 to 1,150 s each on 16 vCPUs (AMD EPYC, Intel Xeon).", "melt and quench of the insulator on the channel with PET-MAD, 10 runs (274 atoms): 625 to 1,544 s each on 16 vCPUs (AMD EPYC, Intel Xeon).", "r²SCAN relaxation of the stack in our DFT code, 10 runs (274 atoms): 348 to 526 s each on 16 vCPUs (AMD EPYC, Intel Xeon)."]}